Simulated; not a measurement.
{"formula": "Zr6GaBi2", "space_group": "P-62m", "property": "electron–phonon coupling and superconductivity", "method": {"name": "Harmonic phonons and their coupling to the electrons by linear response in PBEsol, with spin–orbit coupling, and then the isotropic Eliashberg equations, with an assumed μ* of 0.13, the conventional value (arXiv:cond-mat/9604124), which we take at the phonons' root mean square energy", "program": "dft", "known_error": "In our tests on 11 heavy superconductors it gave 0.4 to 3.4 times the measured transition temperatures, and typically 0.8 times."}, "notes": ["The mesh of phonons stands for a supercell 12 Å wide. The electrons' smearing of 0.4 eV, with which the phonons were calculated, can hide a weak charge-density wave. For the sums over the Fermi surface, the phonons and their coupling were interpolated onto a much denser mesh.", "With an eighth of the points on the mesh for the Fermi surface, λ comes out within 1%. The full mesh's density of states is within 3% of the converged one. The phonons' own mesh wasn't refined. At q = (0, 0, 0.5) and q = (0.5, 0, 0.5) in the reciprocal axes of the cell that is given, where a distortion would double the primitive cell, the phonons are merely interpolated, so an instability there could be missed.", "A transition temperature of zero means that none was found down to 0.1 K.", "It's in PBEsol since we don't run r²SCAN's linear response with spin–orbit coupling."], "caution": "Some of these results are doubtful; see the notes after them.", "structure": {"cell": {"a": 7.709, "c": 3.996}, "sites": [["Zr", "3f", 0.3941, 0, 0], ["Zr", "3g", 0.7613, 0, 0.5], ["Ga", "1a", 0, 0, 0], ["Bi", "2d", "1/3", "2/3", 0.5]], "relaxed_in": "r²SCAN", "starting_structure": "a calculated one from the Open Quantum Materials Database"}, "values": {"electron_phonon_coupling_lambda": 0.16, "lambda_by_the_element_that_moves": {"Zr": 0.11, "Ga": 0.01, "Bi": 0.04}, "three_lowest_branches_share_of_lambda_percent": 18, "most_strongly_coupled_share_of_the_zone_that_gives_half_of_lambda_percent": 27, "superconducting_temperature_K": 0.0, "superconducting_temperature_at_other_mu_star_K": {"0.10": 0, "0.16": 0}, "superconducting_temperature_anisotropic_K": 0.0, "sommerfeld_coefficient_with_phonon_enhancement_mJ_per_K2_per_mol_of_formula_units": 8.2, "states_of_both_spins_at_fermi_level_per_eV_per_atom": 0.33, "plasma_energy_eV": 2.0, "root_mean_square_fermi_speed_1e6_m_per_s": 0.32, "coupling_weighted_logarithmic_mean_phonon_energy_meV": 15, "coupling_weighted_root_mean_square_phonon_energy_meV": 18, "lambda_times_mean_square_phonon_energy_meV2": 52, "phonon_energy_below_which_half_of_lambda_lies_meV": 18, "highest_phonon_energy_meV": 36}, "ground_state": {"method": "r²SCAN", "program": "dft", "energy_above_hull_meV_per_atom": 0, "magnetic_order": "none"}, "notes_on_the_results": {"notes": ["The values aren't for the structure given, but for the one to which it relaxes again in PBEsol without spin–orbit coupling, where its volume is 3.2% smaller."]}, "run_times": {"this_property": ["PBEsol single point, 2 runs (9 atoms): 9 s (54 k-points) and 19 s (637 k-points) on 4 vCPUs (Intel Xeon).", "PBEsol relaxation (9 atoms, 250 k-points, 7 steps): 37 s on 4 vCPUs (Intel Xeon).", "PBEsol+SOC DFPT electron–phonon coupling with its ground state, Boltzmann resistivity and Eliashberg equations (9 atoms, 324 k-points, 12-point q-mesh, 6,144-point fine k- and q-mesh): 45 min on 60 vCPUs (Intel Xeon).", "Together these used 45 vCPU-hours."]}}